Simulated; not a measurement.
{"formula": "CaMn2P2", "space_group": "P-3m1", "property": "lattice thermal conductivity", "of": {"temperature_K": 300}, "method": {"name": "the phonons' Boltzmann equation with three-phonon, four-phonon and isotope scattering but none by spins, and wave-like tunnelling between branches, on forces from r²SCAN", "program": "The DFT code, phono3py 4.13 and FourPhonon 1.3, with our own scripts for the force constants", "known_error": "In our test of r²SCAN near 300 K on 44 crystals that are bonded in three dimensions, it lay typically 13% above single crystals' measured values and 50% above polycrystals', and one in ten was off by a factor of 2. None of those was a metal or a magnet, or held hydrogen."}, "notes": ["The crystal is taken as perfectly ordered, and any mixing of its elements on one kind of site, as in a solid solution, would usually lower the conductivity, and greatly if their masses differ widely.", "The conductivity is a mean over directions, for the perfect lattice as it is at 0 K, whether or not that survives to this temperature.", "The force constants were fitted to the forces in 34 randomly displaced supercells, with Born charges found by perturbation theory with PBEsol+U, on the crystal as relaxed in that, with a U of 3.9 eV on Mn.", "The strongest bonds set the cubic forces' share, which says little of a loosely held atom.", "The carriers' medians are weighted by the heat that each mode carries, and that of the free path needn't be the product of the other two. These medians follow whichever modes still carry the heat, so more scattering can raise them.", "Branches are counted from the lowest at each wavevector.", "The phonons' mesh has 2,601 wavevectors, and a listed mode's share of the heat is that of all its equivalent wavevectors together. The modes nearest Γ also stand for the longer waves that the mesh misses, so their shares, and those of the lowest frequencies, depend on the mesh.", "Tunnelling between branches is in the conductivity, and is left out of the shares of the heat and of the medians.", "The grains' walls are taken to scatter every phonon. The values by axis within one grain have the bulk crystal's tunnelling.", "The heat capacity and the diffusivity too are the vibrations' alone.", "Wavevectors q are in the reciprocal axes of the conventional cell.", "The remaining notes are on the crystal's structure and ground state.", "r²SCAN can choose the wrong magnetic order, or give one to a crystal that really has none."], "caution": "The crystal's structure or ground state is in some doubt; see the notes after the results.", "values": {"conductivity_W_per_m_K": 10, "conductivity_by_axis_W_per_m_K": {"a": 11, "b": 11, "c": 9.4}, "isotopically_pure_conductivity_W_per_m_K": 10, "conductivity_in_100_nm_grains_W_per_m_K": 6.0, "conductivity_by_axis_within_one_100_nm_grain_W_per_m_K": {"a": 6.5, "b": 6.5, "c": 5.1}, "frequency_below_which_heat_is_carried_in_100_nm_grains_cm-1": {"50%": 87, "90%": 159}, "percent_of_heat_by_the_lowest_three_branches_in_100_nm_grains": 81, "lattice_thermal_diffusivity_mm2_per_s": 5.3, "isochoric_heat_capacity_MJ_per_m3_K": 1.94, "heat_carriers": {"median_free_path_nm": 68, "median_speed_km_per_s": 3.2, "median_lifetime_ps": 20, "percent_of_heat_capacity_that_carries_half_the_heat": 1.5}, "frequency_below_which_heat_is_carried_cm-1": {"50%": 72, "90%": 140}, "percent_of_heat_by_frequency_cm-1": {"0 to 20": 2, "20 to 40": 19, "40 to 60": 13, "60 to 80": 25, "80 to 100": 20, "100 to 120": 8, "120 to 140": 4, "140 to 160": 4, "160 to 180": 1, "over 180": 4}, "percent_of_heat_by_branch": {"1": 32, "2": 29, "3": 28, "4": 3, "5": 3, "6": 0, "7 to 15": 5}, "modes_that_carry_the_most_heat": [{"branch": 3, "at": "q = (1/17, 0, 0)", "equivalent_wavevectors": 6, "frequency_cm-1": 32, "speed_km_per_s": 5.7, "lifetime_ps": 81, "percent_of_heat": 4.5}, {"branch": 1, "at": "q = (0, 1/17, 1/9)", "equivalent_wavevectors": 6, "frequency_cm-1": 29, "speed_km_per_s": 3.6, "lifetime_ps": 130, "percent_of_heat": 2.6}, {"branch": 2, "at": "q = (1/17, 0, 1/9)", "equivalent_wavevectors": 6, "frequency_cm-1": 28, "speed_km_per_s": 3.5, "lifetime_ps": 120, "percent_of_heat": 2.4}, {"branch": 3, "at": "q = (0, 0, 1/9)", "equivalent_wavevectors": 2, "frequency_cm-1": 32, "speed_km_per_s": 5.8, "lifetime_ps": 100, "percent_of_heat": 2.3}, {"branch": 1, "at": "q = (1/17, 0, 0)", "equivalent_wavevectors": 6, "frequency_cm-1": 18, "speed_km_per_s": 3.2, "lifetime_ps": 97, "percent_of_heat": 1.7}, {"branch": 3, "at": "q = (1/17, 1/17, 1/9)", "equivalent_wavevectors": 12, "frequency_cm-1": 63, "speed_km_per_s": 5.5, "lifetime_ps": 21, "percent_of_heat": 1.6}, {"branch": 3, "at": "q = (2/17, 1/17, 0)", "equivalent_wavevectors": 12, "frequency_cm-1": 82, "speed_km_per_s": 5.2, "lifetime_ps": 22, "percent_of_heat": 1.4}, {"branch": 3, "at": "q = (1/17, 1/17, 0)", "equivalent_wavevectors": 6, "frequency_cm-1": 54, "speed_km_per_s": 5.5, "lifetime_ps": 33, "percent_of_heat": 1.3}], "heat_capacity_weighted_anharmonic_linewidth_percent_of_frequency": 1.3, "cubic_forces_at_classical_thermal_displacements_percent_of_harmonic": 18, "four_phonon_percent_of_heat_carrying_phonons_scattering": 4, "tunnelling_percent_of_conductivity": 1}, "structure": {"cell": {"a": 4.05, "c": 6.836}, "sites": [["Ca", "1a", 0, 0, 0], ["Mn", "2d", "1/3", "2/3", 0.3737], ["P", "2d", "1/3", "2/3", 0.734]], "relaxed_in": "r²SCAN", "starting_structure": "a calculated one from the Materials Project"}, "ground_state": {"method": "r²SCAN", "program": "dft", "energy_above_hull_meV_per_atom": 0, "magnetic_order": "antiferromagnetic"}, "notes_on_the_results": {"notes": ["The forces are those of the antiferromagnetic state that was calculated, at 0 K. Its spins then have less symmetry than the crystal, so the fit averages the force constants over their domains, and misses the harmonic forces by 6.0%. Heat that the spins carry is left out, and so is their scattering of phonons. That scattering would lower the lattice's part, above all where the spins are disordered. In our test at 300 K, MnF₂, MnO and MnTe, and NiO and Fe₂O₃ with a U, came out at 0.7 to 1.4 times their measured conductivities, but Cr₂O₃ at 3.4 times.", "The conductivity would be 5% higher without four-phonon scattering, and 2% lower in the relaxation-time approximation.", "Our own correction for the longest sound waves, which phono3py's mesh samples poorly, gives 8% of the conductivity.", "By the fitted force constants, the lowest optical mode at Γ is 135 cm⁻¹, moving the atoms mostly perpendicular to c, with 71% of its kinetic energy on Mn and 29% on P; and the lowest mode of the waves that double the cell, at A, is 79 cm⁻¹, moving the atoms mostly perpendicular to c, with 71% of its kinetic energy on Mn and 29% on P.", "A separate calculation of its harmonic spectrum, by frozen waves, found no imaginary mode at its own wavevectors.", "The remaining notes are on the crystal's structure and ground state.", "In its magnetic order, a distortion strains the crystal by up to 0.3% and shifts atoms by up to 0.03 Å, which is averaged out in the structure that is given.", "Without a U, the gap in r²SCAN of a compound with moments on an open d shell can be several times too narrow."]}, "run_times": {"this_property": ["Drawing of randomly displaced supercells: 2 s on 4 vCPUs (AMD EPYC).", "r²SCAN single point, 38 runs (spin-polarised): from 20 s (60 atoms, 4 k-points) to 2.9 min (100 atoms, 12 k-points) on 16 vCPUs (AMD EPYC), summing to 41 min.", "PBEsol+U single point (20 atoms, 30 k-points, spin-polarised): 15 s on 4 vCPUs (AMD EPYC).", "PBEsol+U single point (20 atoms, 90 k-points, spin-polarised): 10 s on 16 vCPUs (AMD EPYC).", "PBEsol+U relaxation (20 atoms, 30 k-points, spin-polarised, 6 steps): 15 s on 16 vCPUs (AMD EPYC).", "PBEsol+U single point with band energies, 2 runs (20 atoms, 90 k-points, spin-polarised): 12 s (bands at 5 k-points) and 23 s (bands at 65 k-points) on 16 vCPUs (AMD EPYC).", "PBEsol+U DFPT permittivity and Born charges with their ground state (20 atoms, 72 k-points, 768-point k-mesh for the field's response in a reduced basis, spin-polarised): 20 min on 32 vCPUs (Intel Xeon).", "phono3py and FourPhonon, phonon Boltzmann transport with three-phonon scattering and randomly sampled four-phonon processes, after a fit of force constants to given forces (5 atoms, 2,601 three-phonon q-points): 2.7 min on 16 vCPUs (Intel Xeon).", "Together these used 22 vCPU-hours."]}}